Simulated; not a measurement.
{"material": "amorphous SiO₂/largely crystalline HfO₂ with an oxide layer of 75% Mg and 25% W", "family": "dipole layers between amorphous silica and largely crystalline hafnia", "design": {"dopant": "Mg", "codopant": "W", "share": 25}, "added_cations_1e14_per_cm2": {"Mg": 5.44, "W": 1.81}, "method": "Learned potentials made this structure. NEP89 quenched the two films, and PET-MAD relaxed them, and then, with every mass set to 25 u, melted the middle of the stack at 5000 K, held it at 3200 K for 4.5 ps, cooled it to 1400 K in 9 ps and then to 100 K, and relaxed it. r²SCAN at 500 eV (PAW, Γ point, dipole correction) then relaxed it for up to 12 steps, towards 0.12 eV/Å. Atoms tagged 0 stayed where the potentials put them, and those tagged 2 moved as one body. The undoped stacks' and crystalline oxides' values were calculated beforehand in the DFT code, with the same PAW files. A threshold shift is the vacuum step of a blank, which is the same stack with a layer of HfO₂, less this stack's.", "check_against_measurements": "This method missed its check: for six elements, differences between mean shifts were 0.32 V off, where 0.25 was allowed and predicting no change gives 0.44. That supports a large change's direction, and not its size. The other quantities are unchecked. No measured shift was compared for W.", "limits": "There is no silicon channel, gate metal or fixed charge, and the layer was put at the interface by hand. The potentials have no explicit long-range electrostatics. PET-MAD's energies favour large dipoles more than r²SCAN's do, so it probably exaggerates differences between layers. The slab's free faces can set its gap. The melt's height is fixed by an assumed volume for each oxide, which the added thickness mostly repeats.", "note": "This is one small glass. Its step scatters from glass to glass by 0.6 to 1.2 V, depending on the layer, so only the mean of many is a prediction. A state's shares are as the DFT code divides it among the atoms, and another division would give other shares.", "zero_of_the_shifts": "The blank only adds HfO₂ to HfO₂, which should shift nothing, yet its vacuum step lies 0.26 ± 0.05 V from that of the stack with no layer, for an unknown cause. So the zero of these shifts is unsure by about that much, and those from the blank were mostly more negative than the measured ones. This layer's mean shift is negative from the blank and positive from the stack with no layer, so the calculation doesn't show which way it moves a threshold.", "threshold_shift_of_all_cells_V": {"mean": -0.252, "standard_error": 0.067, "cells": 127, "mean_from_the_stack_with_no_layer": 0.016}, "r2SCAN": {"vacuum_step_hafnia_less_silica_eV": -1.117, "slab_gap_eV": 2.994, "highest_filled_state_shares": {"Si": 0.0, "O": 0.95, "Hf": 0.05, "Mg": 0.0, "W": 0.0}, "lowest_empty_state_shares": {"Si": 0.01, "O": 0.42, "Hf": 0.03, "Mg": 0.01, "W": 0.53}, "threshold_shift_V": 0.155, "largest_force_left_eV_per_angstrom": 0.104, "dopants": {"Mg": {"effective_coordination_number": 4.25, "oxygen_bond_angstrom": 2.005, "share_of_its_oxygens_on_Si": 0.29, "share_of_its_oxygens_on_Hf": 0.71}, "W": {"effective_coordination_number": 3.94, "oxygen_bond_angstrom": 1.778, "share_of_its_oxygens_on_Si": 0.12, "share_of_its_oxygens_on_Hf": 0.38}}, "Si_O_Si_bridges": 41, "oxygens_on_one_Si": 14, "O_O_bonds": 0}, "structure_from_the_learned_potentials": {"cell_angstrom": [10.5, 10.5, 29.0], "elements": "Si O Si O O Si Si O Si O O O O Si O Si O O O O Si O Si O O Si Si Si O O O O Si O O Si O O O Si O O O Si O Si O O O O O O O Si Si O O O O O O O Si Si Si O Si O O Si O O Hf Hf Hf Hf Hf O O O Hf Hf O Hf Hf O O O O O O Hf O O O O O O Hf Hf O Hf O O O O O O Hf O O O Hf O Hf O Hf Hf O O O O O Hf O Hf O O O O O Hf Hf O Hf Hf O O O O O O O O O O Mg W O O O Mg Mg Mg Mg O O Mg O O O W O O", "tags": "11110010100100000000010111100001010100101010001010110011000111111111001122212222211122112112121211111212111212122212112122121212122112212111212211111111111111111111", "positions_angstrom": [[7.008, 4.772, 9.161], [2.94, 9.291, 13.893], [4.613, 3.66, 10.5], [1.103, 2.626, 18.096], [0.617, 8.298, 5.878], [5.634, 7.336, 8.558], [6.904, 4.918, 11.956], [6.863, 6.361, 9.008], [9.236, 10.207, 11.321], [8.092, 10.269, 7.954], [0.619, 5.64, 6.013], [4.929, 8.072, 9.819], [3.835, 1.949, 5.387], [0.667, 4.243, 6.843], [4.625, 6.351, 7.732], [8.202, 0.136, 6.359], [4.425, 3.103, 7.629], [7.179, 9.641, 5.547], [0.771, 4.534, 8.442], [8.822, 2.155, 8.588], [4.677, 1.736, 8.467], [5.5, 4.313, 9.368], [8.435, 2.931, 7.221], [2.355, 8.834, 9.982], [7.342, 4.509, 13.476], [1.86, 4.434, 11.303], [3.518, 0.052, 13.015], [1.352, 7.004, 6.473], [7.817, 1.752, 6.236], [5.42, 7.312, 5.386], [9.778, 3.491, 6.521], [10.222, 9.301, 10.336], [3.579, 0.453, 6.03], [7.618, 4.961, 16.028], [2.006, 3.444, 6.411], [3.738, 8.546, 10.809], [9.753, 10.49, 5.879], [1.272, 7.04, 8.107], [3.64, 7.38, 11.938], [5.799, 8.831, 5.952], [2.31, 1.062, 12.585], [2.869, 7.014, 5.925], [4.565, 0.807, 14.012], [7.788, 0.97, 9.002], [6.238, 1.427, 8.791], [0.658, 9.84, 6.375], [1.014, 3.05, 11.403], [2.009, 0.063, 5.821], [1.099, 5.708, 10.696], [0.725, 9.852, 7.984], [8.105, 0.533, 10.504], [9.165, 3.259, 17.068], [3.978, 0.544, 7.608], [3.627, 3.347, 6.233], [1.122, 1.433, 11.545], [1.405, 0.777, 10.086], [5.976, 8.555, 7.545], [4.214, 4.76, 5.634], [7.401, 4.099, 7.744], [2.061, 6.592, 14.417], [8.45, 9.072, 12.122], [4.247, 2.121, 10.029], [6.5, 4.771, 14.857], [0.505, 5.993, 9.162], [9.974, 2.727, 18.392], [5.424, 4.136, 11.857], [1.095, 9.77, 9.547], [5.341, 5.98, 14.696], [4.566, 9.791, 5.469], [4.319, 6.324, 6.129], [3.189, 4.368, 10.448], [7.171, 6.532, 11.934], [6.731, 4.306, 22.082], [9.318, 2.552, 23.181], [4.068, 9.555, 23.174], [7.613, 4.398, 18.076], [9.321, 9.552, 23.178], [8.172, 0.806, 23.606], [5.322, 6.053, 21.598], [2.6, 6.054, 21.793], [1.484, 4.306, 22.085], [5.043, 5.89, 19.584], [1.418, 4.599, 19.969], [5.127, 2.501, 19.478], [9.318, 6.051, 23.18], [5.362, 4.308, 23.557], [8.645, 9.319, 18.496], [1.289, 9.9, 17.658], [0.112, 7.807, 23.547], [0.494, 4.146, 14.876], [3.95, 8.053, 15.975], [1.485, 7.806, 22.077], [9.377, 1.221, 18.675], [8.17, 4.306, 23.609], [10.289, 7.269, 12.637], [0.111, 4.301, 23.555], [6.075, 5.953, 17.827], [9.345, 3.922, 19.362], [2.456, 4.424, 18.256], [7.34, 7.792, 18.061], [3.637, 0.214, 16.587], [6.734, 7.8, 22.079], [6.602, 2.584, 18.037], [2.598, 2.557, 21.797], [4.027, 0.782, 19.454], [2.442, 4.625, 12.856], [9.535, 6.484, 9.42], [0.073, 2.548, 21.599], [2.463, 0.989, 18.233], [7.852, 6.051, 21.787], [6.198, 7.715, 19.847], [5.319, 2.563, 21.598], [6.735, 0.805, 22.079], [2.597, 9.556, 21.786], [0.076, 9.676, 19.281], [5.361, 0.807, 23.546], [7.431, 0.631, 18.076], [5.536, 9.397, 15.884], [8.172, 7.798, 23.606], [6.511, 4.372, 19.892], [7.847, 2.557, 21.792], [2.921, 7.809, 23.604], [1.362, 0.591, 19.927], [4.068, 2.557, 23.183], [0.654, 7.795, 19.72], [1.482, 0.805, 22.079], [3.738, 2.668, 17.633], [2.921, 0.804, 23.605], [8.644, 6.252, 18.431], [0.07, 9.556, 21.593], [5.362, 7.806, 23.55], [4.019, 7.484, 13.867], [4.645, 1.879, 15.737], [2.921, 4.308, 23.614], [4.07, 6.056, 23.183], [10.436, 5.873, 19.433], [5.32, 9.551, 21.59], [3.028, 4.918, 16.138], [6.594, 0.811, 19.884], [3.968, 4.125, 19.719], [0.077, 6.05, 21.6], [0.546, 9.051, 14.92], [0.112, 0.8, 23.553], [7.844, 9.552, 21.797], [5.603, 8.702, 13.936], [0.702, 5.385, 17.642], [7.129, 8.105, 13.035], [2.204, 4.268, 14.65], [2.779, 2.619, 14.885], [10.211, 0.78, 12.075], [7.724, 4.406, 10.606], [5.23, 9.71, 19.709], [4.475, 6.272, 16.616], [9.006, 7.297, 11.047], [2.301, 9.375, 15.925], [4.136, 9.919, 11.627], [6.387, 0.76, 16.18], [9.74, 4.933, 16.176], [3.49, 6.229, 18.384], [6.032, 9.514, 17.969], [5.587, 3.505, 15.257], [0.41, 7.423, 14.272], [9.729, 6.666, 15.314], [7.042, 8.138, 16.139]]}, "structure_after_r2SCAN": {"cell_angstrom": [10.5, 10.5, 29.0], "elements": "Si O Si O O Si Si O Si O O O O Si O Si O O O O Si O Si O O Si Si Si O O O O Si O O Si O O O Si O O O Si O Si O O O O O O O Si Si O O O O O O O Si Si Si O Si O O Si O O Hf Hf Hf Hf Hf O O O Hf Hf O Hf Hf O O O O O O Hf O O O O O O Hf Hf O Hf O O O O O O Hf O O O Hf O Hf O Hf Hf O O O O O Hf O Hf O O O O O Hf Hf O Hf Hf O O O O O O O O O O Mg W O O O Mg Mg Mg Mg O O Mg O O O W O O", "tags": "11110010100100000000010111100001010100101010001010110011000111111111001122212222211122112112121211111212111212122212112122121212122112212111212211111111111111111111", "positions_angstrom": [[6.953, 4.757, 9.158], [2.579, 9.068, 13.749], [4.507, 3.641, 10.447], [0.547, 2.382, 17.978], [0.617, 8.298, 5.878], [5.634, 7.336, 8.558], [6.727, 4.867, 11.949], [6.863, 6.361, 9.008], [9.147, 10.131, 11.316], [8.092, 10.269, 7.954], [0.619, 5.64, 6.013], [4.902, 8.062, 9.811], [3.835, 1.949, 5.387], [0.667, 4.243, 6.843], [4.625, 6.351, 7.732], [8.202, 0.136, 6.359], [4.425, 3.103, 7.629], [7.179, 9.641, 5.547], [0.771, 4.534, 8.442], [8.822, 2.155, 8.588], [4.677, 1.736, 8.467], [5.426, 4.352, 9.365], [8.435, 2.931, 7.221], [2.29, 8.818, 9.942], [7.075, 4.452, 13.486], [1.758, 4.377, 11.28], [3.297, -0.156, 13.02], [1.352, 7.004, 6.473], [7.817, 1.752, 6.236], [5.42, 7.312, 5.386], [9.778, 3.491, 6.521], [10.153, 9.267, 10.324], [3.579, 0.453, 6.03], [7.138, 4.794, 16.004], [2.006, 3.444, 6.411], [3.651, 8.47, 10.765], [9.753, 10.49, 5.879], [1.272, 7.04, 8.107], [3.46, 7.232, 11.792], [5.799, 8.831, 5.952], [2.206, 0.964, 12.564], [2.869, 7.014, 5.925], [4.298, 0.457, 14.155], [7.788, 0.97, 9.002], [6.238, 1.427, 8.791], [0.658, 9.84, 6.375], [0.9, 2.997, 11.446], [2.009, 0.063, 5.821], [1.022, 5.673, 10.693], [0.725, 9.852, 7.984], [8.067, 0.524, 10.502], [8.623, 3.013, 16.935], [3.978, 0.544, 7.608], [3.627, 3.347, 6.233], [1.007, 1.373, 11.56], [1.297, 0.765, 10.088], [5.976, 8.555, 7.545], [4.214, 4.76, 5.634], [7.401, 4.099, 7.744], [1.662, 6.41, 14.374], [8.281, 9.002, 12.052], [4.219, 2.087, 10.009], [6.078, 4.586, 14.789], [0.476, 5.991, 9.148], [9.419, 2.472, 18.258], [5.263, 4.083, 11.826], [1.025, 9.754, 9.55], [4.873, 5.732, 14.633], [4.566, 9.791, 5.469], [4.319, 6.324, 6.129], [3.052, 4.272, 10.374], [6.96, 6.476, 11.902], [6.073, 4.041, 22.002], [8.66, 2.287, 23.101], [3.41, 9.29, 23.094], [7.074, 4.155, 17.995], [8.662, 9.287, 23.098], [7.513, 0.541, 23.526], [4.664, 5.788, 21.518], [1.942, 5.79, 21.713], [0.826, 4.04, 22.005], [4.47, 5.65, 19.5], [0.81, 4.34, 19.885], [4.535, 2.275, 19.402], [8.659, 5.786, 23.1], [4.704, 4.043, 23.477], [8.076, 9.061, 18.476], [0.772, 9.614, 17.578], [-0.546, 7.542, 23.467], [0.149, 3.936, 14.697], [3.515, 7.864, 15.86], [0.826, 7.541, 21.997], [8.828, 0.968, 18.536], [7.512, 4.04, 23.529], [9.961, 7.049, 12.529], [-0.547, 4.036, 23.475], [5.512, 5.728, 17.74], [8.772, 3.646, 19.242], [1.881, 4.198, 18.202], [6.764, 7.555, 17.984], [3.123, 0.036, 16.528], [6.075, 7.535, 21.999], [5.974, 2.354, 17.916], [1.939, 2.292, 21.717], [3.435, 0.546, 19.382], [2.361, 4.569, 12.828], [9.492, 6.457, 9.355], [-0.585, 2.282, 21.519], [1.895, 0.738, 18.15], [7.194, 5.786, 21.707], [5.589, 7.47, 19.777], [4.66, 2.298, 21.518], [6.076, 0.54, 21.999], [1.939, 9.291, 21.706], [-0.473, 9.401, 19.184], [4.702, 0.542, 23.466], [6.888, 0.364, 18.041], [5.08, 9.211, 15.746], [7.513, 7.533, 23.526], [5.91, 4.11, 19.804], [7.189, 2.292, 21.712], [2.263, 7.544, 23.524], [0.758, 0.34, 19.833], [3.41, 2.292, 23.103], [0.112, 7.533, 19.67], [0.824, 0.54, 21.999], [3.192, 2.456, 17.581], [2.263, 0.539, 23.525], [8.04, 6.018, 18.458], [-0.588, 9.291, 21.513], [4.704, 7.541, 23.47], [3.643, 7.226, 13.745], [4.269, 1.707, 15.823], [2.262, 4.044, 23.534], [3.411, 5.791, 23.103], [9.854, 5.636, 19.345], [4.662, 9.286, 21.51], [2.545, 4.705, 16.107], [5.991, 0.574, 19.81], [3.367, 3.895, 19.657], [-0.581, 5.786, 21.52], [0.13, 8.835, 14.805], [-0.547, 0.535, 23.473], [7.186, 9.288, 21.717], [5.242, 8.413, 13.838], [0.128, 5.152, 17.551], [6.865, 8.088, 12.94], [1.876, 4.073, 14.556], [2.47, 2.435, 14.789], [10.115, 0.692, 12.105], [7.618, 4.371, 10.628], [4.624, 9.456, 19.616], [3.924, 6.092, 16.557], [8.745, 7.176, 10.941], [1.865, 9.161, 15.821], [4.03, 9.795, 11.656], [5.981, 0.526, 16.166], [9.254, 4.632, 15.984], [2.913, 6.01, 18.316], [5.453, 9.256, 17.881], [5.217, 3.261, 15.112], [-0.001, 7.194, 14.191], [9.293, 6.413, 15.19], [6.609, 7.978, 16.066]]}, "run_times": ["melt and quench of 2 cells with the learned potential PET-MAD, 64 runs (164 atoms): 1,999 to 5,488 s each on 4 vCPUs (AMD EPYC, Intel Xeon).", "r²SCAN relaxation, 128 runs (164 atoms): 104 to 896 s each on 16 vCPUs (AMD EPYC, Intel Xeon).", "HSE06 single point, 4 runs (164 atoms): 408 to 715 s each on 16 vCPUs (AMD EPYC, Intel Xeon)."]}